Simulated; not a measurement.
{"material": "R-3c Ti₂O₃(0001) on P-3m1 HfTe₂(0001)", "family": "joints between two conductors", "design": {"substrate": "HfTe2", "film": "Ti2O3", "fit": 1}, "method": "One abrupt interface between two stoichiometric slabs in vacuum, at 0 K, with the film strained to the substrate. Indices are on the axes of each space group's standard setting. Each crystal was relaxed beforehand in r²SCAN+rVV10 in VASP. The learned potential PET-MAD ranked its faces and endings, and with D3 chose the arrangement, and but for magnetic metals and some other magnets set the film's thinning and inner displacements and each slab's far face, which DFT holds as they are. r²SCAN+rVV10 in our DFT code (PAW, 480 eV, dipole correction) relaxed up to 6 Å on each side of the interface, and the same atoms of each slab alone, for up to three pairs of endings. The values are those of the pair with the highest work of separation less the cost of its two cuts, which is the potential's less what the bare slabs gain in DFT.", "check_against_measurements": {"summary": "The works were compared with published values for 30 pairs. The 6 pairs of solid elements, whose values rest on estimated surface energies, were 0.27 J/m² off (root mean square), but the 24 of a metal on a carbide, nitride or boride, mostly measured as liquid drops and then raised by 28% (the median by which the solid metals' calculated surface energies exceed their liquids' measured surface tensions), were 1.3 J/m² too high on average, and their differences hardly beat predicting none (1.15 against 1.26 J/m²). The work functions of 41 faces, nearly all of elements, were 0.31 eV off, and 0.11 eV too low on average. Works between other compounds, and the distance, are unchecked. About a fifth of the library was added after this comparison: most of its magnets, ordered alloys and semimetals, every crystal of over 24 atoms, and those with Pr, Nd or a noble gas.", "properties": {"work of separation": {"bar": "missed, with an error in a change of 1.18 J/m², against a bar of 0.45 and 1.44 for predicting no change", "least_change_taken_as_resolved": "1.45 J/m²"}, "contact potential": {"bar": "missed, with an error in a change of 0.41 eV, against a bar of 0.30 and 0.82 for predicting no change", "least_change_taken_as_resolved": "0.45 eV"}}}, "warnings": ["Nothing tests how far the two crystals would react in time, or whether this interface could be grown. Other faces, endings or oxygen contents can give very different values."], "caution": "Some of these results are doubtful; see the notes after them.", "substrate": {"formula": "HfTe2", "space_group": "P-3m1", "lattice_lengths_A": [3.964, 3.964, 6.768], "face": "(0001)", "cells_in_the_ending": 1, "outer_planes_before_relaxing": "Te, Hf at 1.7 Å", "on_the_relaxed_bare_face": "each element's outermost atom lies at a depth of 0.0 Å for Te and 1.8 Å for Hf", "bare_work_function_eV": 4.85}, "film": {"formula": "Ti2O3", "space_group": "R-3c", "lattice_lengths_A": [5.09, 5.09, 13.769], "face": "(0001)", "cells_in_the_ending": 1, "outer_planes_before_relaxing": "Ti, O₃ at 1.0 Å, Ti at 2.0 Å, Ti at 2.3 Å", "on_the_relaxed_bare_face": "each element's outermost atom lies at a depth of 0.0 Å for O and 0.8 Å for Ti", "note": "The lattice lengths are the unstrained crystal's, and the bare levels the strained film's.", "bare_work_function_eV": 4.73}, "fit": "4 cells of Ti₂O₃(0001) on 7 of HfTe₂(0001), with [11-20] along [5-4-10], in 95.3 Å² and 162 atoms; the film is strained by +3.0% and +3.0% in the plane and −3.5% along its normal", "values": {"work_of_separation_J_per_m2": 0.75, "shortest_distance_across_A": 2.68, "contact_potential_eV": -0.12}, "standard_errors": {}, "definitions": {"work_of_separation_J_per_m2": "The energy to part the interface into two relaxed slabs, with the film still strained.", "shortest_distance_across_A": "The shortest distance between an atom of the substrate and one of the film.", "contact_potential_eV": "The film's work function less the substrate's, on the bare faces that join."}, "search": ["the learned potential PET-MAD, with D3's dispersion, relaxed 32 placings, and has a work of separation of 0.61 J/m² for this one", "HfTe₂ ends, before relaxing and in one cell of its face, in Te, Hf at 1.7 Å", "Ti₂O₃ ends, before relaxing and in one cell of its face, in Ti, O₃ at 1.0 Å, Ti at 2.0 Å, Ti at 2.3 Å"], "other_endings": [], "bonding": "shortest distance across 2.68 Å (Ti–Te, the film's atom first); contacts within 1.17 times their covalent radii and 0.7 Å of both atoms' shortest: Ti–Te 7.3 per nm² at 2.68–3.00 Å", "structure": {"cell_A": [[-1.982, 10.299, 0.0], [-7.928, -6.866, 0.0], [0.0, 0.0, 38.4]], "symbols": "Te Hf Te Te Hf Te Te Hf Te Te Hf Te Te Hf Te Te Hf Te Te Hf Te Te Hf Te Te Hf Te Te Hf Te Te Hf Te Te Hf Te Te Hf Te Te Hf Te Ti O O O Ti Ti O O O Ti Ti O O O Ti Ti O O O Ti Ti O O O Ti Ti O O O Ti Ti O O O Ti Ti O O O Ti Ti O O O Ti Ti O O O Ti Ti O O O Ti Ti O O O Ti Ti O O O Ti Ti O O O Ti Ti O O O Ti Ti O O O Ti Ti O O O Ti Ti O O O Ti Ti O O O Ti Ti O O O Ti Ti O O O Ti Ti O O O Ti Ti O O O Ti Ti O O O Ti", "substrate_atoms": 42, "positions_from_the_learned_potential_A": [[-3.97, -2.29, 6.87], [-5.95, -3.44, 8.62], [-5.95, -1.14, 10.37], [-3.99, -2.26, 13.69], [-5.96, -3.43, 15.42], [-5.89, -1.11, 17.2], [-5.95, 1.14, 6.87], [-7.93, -0.01, 8.62], [-7.93, 2.29, 10.37], [-5.99, 1.14, 13.62], [-7.92, -0.03, 15.42], [-7.87, 2.28, 17.19], [-1.99, 1.14, 6.87], [-3.97, -0.01, 8.62], [-3.97, 2.29, 10.37], [-1.93, 1.14, 13.69], [-4.01, 0.11, 15.35], [-3.98, 2.32, 17.19], [-3.97, 4.57, 6.87], [-5.95, 3.42, 8.62], [-5.95, 5.72, 10.37], [-3.93, 4.53, 13.62], [-5.94, 3.43, 15.35], [-5.97, 5.67, 17.19], [-7.93, 4.57, 6.87], [-1.99, 10.29, 8.62], [-7.93, -4.58, 10.37], [-7.9, 4.61, 13.62], [-9.78, 3.41, 15.35], [-7.91, -4.65, 17.19], [-7.93, -2.29, 6.87], [-1.99, 3.42, 8.62], [-1.99, 5.72, 10.37], [-7.92, -2.29, 13.67], [-1.96, 3.44, 15.42], [-2.04, 5.74, 17.2], [-1.99, 8.01, 6.87], [-3.97, 6.86, 8.62], [-1.99, -1.14, 10.37], [-1.99, 7.96, 13.69], [-4.03, 6.76, 15.35], [-1.98, -1.15, 17.02], [-4.95, -1.72, 31.53], [-8.19, -0.54, 31.16], [-5.34, 0.02, 31.16], [-7.25, 2.21, 31.17], [-4.94, 6.28, 30.19], [-6.93, 0.57, 30.02], [-6.68, -1.16, 28.97], [-4.57, -3.51, 28.97], [-3.59, -0.5, 28.97], [-4.95, -1.73, 28.04], [-4.95, 6.29, 27.7], [-6.19, -2.8, 26.76], [-3.4, -2.26, 26.76], [-5.26, -0.11, 26.76], [-6.93, 0.56, 25.82], [-4.95, -1.73, 25.49], [-5.69, 1.64, 24.54], [-8.48, 1.1, 24.55], [-6.62, -1.05, 24.55], [-4.96, 6.29, 23.58], [-6.94, 0.57, 23.27], [-5.18, 0.02, 22.34], [-6.32, -2.77, 22.38], [-3.33, -2.38, 22.32], [-4.99, -1.72, 21.3], [-4.98, 6.25, 21.09], [-3.67, -0.63, 20.16], [-6.59, -1.08, 20.25], [-4.73, -3.38, 20.18], [-6.97, 0.54, 19.43], [-5.94, 3.43, 31.53], [-7.2, -5.69, 31.16], [-6.33, 5.17, 31.16], [-6.26, -2.94, 31.17], [-3.95, 1.13, 30.19], [-5.94, -4.58, 30.02], [-7.68, 3.99, 28.97], [-5.56, 1.64, 28.97], [-4.58, 4.64, 28.97], [-5.94, 3.42, 28.04], [-3.96, 1.14, 27.7], [-7.18, 2.35, 26.76], [-4.39, 2.89, 26.76], [-6.25, 5.04, 26.76], [-5.94, -4.59, 25.82], [-5.94, 3.42, 25.49], [-4.7, -3.51, 24.54], [-7.49, -4.05, 24.55], [-7.61, 4.1, 24.55], [-3.95, 1.14, 23.58], [-5.93, -4.59, 23.27], [-6.19, 5.14, 22.33], [-7.3, 2.36, 22.33], [-4.34, 2.78, 22.33], [-5.94, 3.42, 21.21], [-3.98, 1.18, 21.09], [-4.56, 4.49, 20.1], [-7.55, 4.09, 20.1], [-5.72, 1.7, 20.1], [-5.94, -4.55, 19.44], [-0.98, 1.71, 31.53], [-4.23, 2.9, 31.16], [-1.38, 3.45, 31.16], [-3.28, 5.65, 31.17], [-8.91, 2.85, 30.19], [-2.97, 4.0, 30.02], [-2.72, 2.27, 28.97], [-0.61, -0.08, 28.97], [-7.56, -3.94, 28.97], [-0.99, 1.7, 28.04], [-8.91, 2.85, 27.7], [-2.23, 0.63, 26.76], [-7.36, -5.69, 26.76], [-1.3, 3.32, 26.76], [-2.97, 4.0, 25.82], [-0.99, 1.71, 25.49], [-1.73, 5.07, 24.54], [-4.52, 4.54, 24.55], [-2.66, 2.39, 24.55], [-8.91, 2.84, 23.58], [-2.98, 3.99, 23.27], [-1.21, 3.42, 22.38], [-2.37, 0.64, 22.32], [-7.29, -5.83, 22.34], [-0.97, 1.74, 21.3], [-8.87, 2.85, 21.09], [-7.54, -4.07, 20.25], [-2.53, 2.34, 20.18], [-0.68, 0.05, 20.16], [-2.94, 3.98, 19.44], [-1.97, 6.86, 31.53], [-3.24, -2.25, 31.16], [-2.37, 8.6, 31.16], [-2.29, 0.5, 31.17], [-7.92, -2.3, 30.19], [-1.98, -1.15, 30.02], [-3.71, 7.42, 28.97], [-1.6, 5.07, 28.97], [-8.55, 1.21, 28.97], [-1.98, 6.85, 28.04], [-7.92, -2.3, 27.7], [-3.22, 5.78, 26.76], [-8.35, -0.54, 26.76], [-2.29, 8.47, 26.76], [-1.98, -1.15, 25.82], [-1.98, 6.86, 25.49], [-0.74, -0.08, 24.54], [-3.53, -0.61, 24.55], [-3.65, 7.53, 24.55], [-7.92, -2.3, 23.63], [-1.98, -1.15, 23.28], [-2.22, 8.59, 22.32], [-3.38, 5.78, 22.34], [-8.32, -0.67, 22.38], [-1.97, 6.82, 21.29], [-7.93, -2.3, 21.15], [-8.59, 1.01, 20.18], [-3.57, 7.42, 20.16], [-1.73, 5.11, 20.25], [-1.98, -1.15, 19.73]], "relaxed_positions_A": [[-3.97, -2.29, 6.87], [-5.95, -3.44, 8.62], [-5.95, -1.14, 10.37], [-3.99, -2.25, 13.66], [-5.96, -3.42, 15.38], [-5.91, -1.08, 17.16], [-5.95, 1.14, 6.87], [-7.93, -0.01, 8.62], [-7.93, 2.29, 10.37], [-5.98, 1.14, 13.61], [-7.94, -0.02, 15.38], [-7.86, 2.26, 17.16], [-1.99, 1.14, 6.87], [-3.97, -0.01, 8.62], [-3.97, 2.29, 10.37], [-1.94, 1.14, 13.66], [-4.0, 0.09, 15.34], [-3.97, 2.34, 17.16], [-3.97, 4.57, 6.87], [-5.95, 3.42, 8.62], [-5.95, 5.72, 10.37], [-3.94, 4.54, 13.61], [-5.94, 3.43, 15.33], [-5.99, 5.68, 17.16], [-7.93, 4.57, 6.87], [-1.99, 10.29, 8.62], [-7.93, -4.58, 10.37], [-7.91, 4.6, 13.61], [-9.8, 3.41, 15.34], [-7.88, -4.65, 17.16], [-7.93, -2.29, 6.87], [-1.99, 3.42, 8.62], [-1.99, 5.72, 10.37], [-7.93, -2.29, 13.64], [-1.95, 3.42, 15.39], [-2.05, 5.72, 17.16], [-1.99, 8.01, 6.87], [-3.97, 6.86, 8.62], [-1.99, -1.14, 10.37], [-2.01, 7.96, 13.67], [-4.03, 6.78, 15.34], [-1.98, -1.15, 17.03], [-4.94, -1.72, 31.53], [-8.19, -0.54, 31.16], [-5.34, 0.02, 31.16], [-7.24, 2.21, 31.17], [-4.94, 6.28, 30.19], [-6.93, 0.57, 30.02], [-6.68, -1.16, 28.97], [-4.57, -3.51, 28.97], [-3.59, -0.5, 28.96], [-4.95, -1.73, 28.04], [-4.95, 6.29, 27.7], [-6.19, -2.8, 26.76], [-3.39, -2.26, 26.76], [-5.26, -0.11, 26.76], [-6.93, 0.56, 25.82], [-4.95, -1.72, 25.48], [-5.69, 1.64, 24.54], [-8.48, 1.1, 24.54], [-6.62, -1.05, 24.54], [-4.96, 6.29, 23.59], [-6.93, 0.57, 23.27], [-5.18, 0.03, 22.34], [-6.33, -2.79, 22.37], [-3.31, -2.39, 22.33], [-4.97, -1.72, 21.33], [-4.99, 6.26, 21.08], [-3.67, -0.61, 20.16], [-6.59, -1.1, 20.24], [-4.7, -3.36, 20.17], [-6.96, 0.55, 19.45], [-5.93, 3.43, 31.53], [-7.2, -5.69, 31.16], [-6.33, 5.17, 31.16], [-6.25, -2.93, 31.17], [-3.95, 1.13, 30.19], [-5.94, -4.58, 30.02], [-7.67, 3.99, 28.97], [-5.56, 1.64, 28.97], [-4.58, 4.65, 28.96], [-5.94, 3.42, 28.04], [-3.96, 1.14, 27.7], [-7.18, 2.35, 26.76], [-4.39, 2.89, 26.76], [-6.25, 5.04, 26.76], [-5.94, -4.58, 25.82], [-5.94, 3.42, 25.48], [-4.7, -3.51, 24.54], [-7.49, -4.05, 24.54], [-7.61, 4.1, 24.54], [-3.95, 1.14, 23.59], [-5.93, -4.59, 23.28], [-6.18, 5.15, 22.33], [-7.32, 2.35, 22.33], [-4.32, 2.77, 22.33], [-5.94, 3.43, 21.25], [-3.96, 1.18, 21.08], [-4.58, 4.5, 20.12], [-7.56, 4.06, 20.12], [-5.68, 1.7, 20.12], [-5.94, -4.56, 19.45], [-0.98, 1.71, 31.53], [-4.23, 2.9, 31.16], [-1.38, 3.45, 31.16], [-3.28, 5.65, 31.17], [-8.91, 2.85, 30.19], [-2.97, 4.0, 30.02], [-2.72, 2.27, 28.97], [-0.6, -0.08, 28.97], [-7.55, -3.94, 28.96], [-0.98, 1.71, 28.04], [-8.91, 2.85, 27.7], [-2.23, 0.64, 26.76], [-7.36, -5.69, 26.76], [-1.29, 3.32, 26.76], [-2.96, 4.0, 25.82], [-0.98, 1.71, 25.48], [-1.73, 5.07, 24.54], [-4.52, 4.54, 24.54], [-2.66, 2.39, 24.54], [-8.91, 2.85, 23.59], [-2.97, 4.0, 23.28], [-1.21, 3.43, 22.38], [-2.38, 0.62, 22.33], [-7.27, -5.84, 22.34], [-0.97, 1.72, 21.33], [-8.87, 2.83, 21.08], [-7.56, -4.05, 20.24], [-2.52, 2.32, 20.17], [-0.66, 0.05, 20.17], [-2.94, 3.98, 19.44], [-1.97, 6.86, 31.53], [-3.24, -2.25, 31.16], [-2.37, 8.6, 31.16], [-2.29, 0.5, 31.17], [-7.91, -2.3, 30.19], [-1.98, -1.14, 30.02], [-3.71, 7.42, 28.97], [-1.6, 5.07, 28.97], [-8.54, 1.21, 28.96], [-1.97, 6.86, 28.04], [-7.92, -2.3, 27.7], [-3.22, 5.78, 26.76], [-8.35, -0.54, 26.76], [-2.28, 8.47, 26.76], [-1.97, -1.15, 25.82], [-1.97, 6.86, 25.48], [-0.73, -0.08, 24.54], [-3.52, -0.61, 24.54], [-3.65, 7.54, 24.54], [-7.92, -2.3, 23.62], [-1.97, -1.15, 23.28], [-2.21, 8.61, 22.33], [-3.38, 5.78, 22.34], [-8.3, -0.67, 22.37], [-1.97, 6.84, 21.33], [-7.92, -2.3, 21.13], [-8.61, 1.02, 20.17], [-3.57, 7.4, 20.17], [-1.7, 5.13, 20.24], [-1.98, -1.15, 19.71]], "largest_force_eV_per_A": 0.05}, "notes_on_the_results": {"warnings": ["HfTe₂ has few states at its Fermi level, which its faces, strain or doping can therefore move, and it's calculated without spin–orbit coupling.", "Alone, the slab of Ti₂O₃ has rearranged, moving an atom of Ti by 1.7 Å. Its bare levels are that slab's, and the work is measured against it."]}, "run_times": ["structure search with the learned potential PET-MAD and D3 (162 atoms): 463 s on 16 vCPUs (AMD EPYC).", "r²SCAN+rVV10 relaxation of a slab in our DFT code, 3 runs (42 to 162 atoms): 29 to 691 s each on 16 vCPUs (AMD EPYC, Intel Xeon).", "r²SCAN+rVV10 single point of a slab in our DFT code, 2 runs (120 to 162 atoms): 173 to 489 s each on 60 vCPUs (AMD EPYC, Intel Xeon).", "r²SCAN+rVV10 single point of a slab in our DFT code (42 atoms): 144 s on 16 vCPUs (AMD EPYC)."]}